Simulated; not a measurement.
{"formula": "Nb2Co3Ru3", "space_group": "Pmmm", "property": "Mössbauer parameters", "of": {"nucleus": "99Ru"}, "method": {"name": "r²SCAN", "program": "dft", "known_error": "In our tests its isomer shifts missed 11 measured ones by 0.06 mm/s on average, of a range of 1.9."}, "notes": ["The parameters are for atoms at rest. Velocities are for the γ ray of 89.4 keV. The coupling is eQVzz, for the excited level's tabulated quadrupole moment Q of +231 mb (Stone, IAEA, INDC(NDS)-0833, 2021). A site's number counts its element's sites in the structure's order.", "The hyperfine field rests on the calculated magnetic order, leaves out its orbital and dipolar parts, which can be as large, and isn't given as a value. In our tests on two oxides, with parallel spins, it was 0.9 and 2.9 times the measured one.", "The isomer shift is against Ru metal, from the density at the nucleus by a straight line that is fitted to the measured shifts of 11 sites. Four of those are complex ions, which we calculated in salts of our own choice. We haven't compared this nucleus's calculated couplings with measured ones.", "The gradients are those of the magnetic state, whose order, uneven filling of the orbitals or slight distortion can give a site a gradient or an asymmetry that the structure's symmetry forbids.", "The remaining notes are on the crystal's structure and ground state.", "r²SCAN puts the magnetic metals Cr, Fe and Co too low in energy beside many of their compounds, so one that has been made can seem unstable, most of all where that element is among its competing phases.", "r²SCAN can give a metal moments that are too large, or that the real one lacks, and can choose the wrong order."], "values": {"sites": {"Ru1": {"isomer_shift_mm_per_s": 0.08, "quadrupole_coupling_mm_per_s": -0.21, "Vzz_1e21_V_per_m2": -2.73, "asymmetry": 0.3, "Vzz_axis": "along b", "contact_hyperfine_field_T": null}, "Ru2": {"isomer_shift_mm_per_s": 0.03, "quadrupole_coupling_mm_per_s": -0.13, "Vzz_1e21_V_per_m2": -1.7, "asymmetry": 0.37, "Vzz_axis": "along a", "contact_hyperfine_field_T": null}, "Ru3": {"isomer_shift_mm_per_s": 0.05, "quadrupole_coupling_mm_per_s": 0.17, "Vzz_1e21_V_per_m2": 2.21, "asymmetry": 0.28, "Vzz_axis": "along c", "contact_hyperfine_field_T": null}}, "mean_isomer_shift_mm_per_s": 0.05}, "structure": {"cell": {"a": 3.739, "b": 3.842, "c": 7.522}, "sites": [["Nb", "2q", 0, 0, 0.2497], ["Co", "1b", 0.5, 0, 0], ["Co", "2t", 0.5, 0.5, 0.2456], ["Ru", "1d", 0.5, 0, 0.5], ["Ru", "1e", 0, 0.5, 0], ["Ru", "1g", 0, 0.5, 0.5]], "relaxed_in": "r²SCAN", "starting_structure": "a calculated one from the Alexandria database"}, "ground_state": {"method": "r²SCAN", "program": "dft", "energy_above_hull_meV_per_atom": 89, "magnetic_order": "antiferromagnetic"}, "notes_on_the_results": {"notes": ["At Ru1, a coarser mesh of k-points changes the quadrupole coupling by 0.01 mm/s.", "At Ru1 the calculation gives a contact hyperfine field of size 3.6 T.", "At Ru2 the calculation gives a contact hyperfine field of zero.", "At Ru3, a coarser mesh of k-points changes the quadrupole coupling by 0.01 mm/s.", "At Ru3 the calculation gives a contact hyperfine field of zero.", "By Löwdin's projections, Ru1's d orbitals hold 7.32 electrons, and dxy + dx²−y² − (dxz + dyz)/2 − dz² is +0.05, with z along the axis of Vzz; Ru2's d orbitals hold 7.39 electrons, and dxy + dx²−y² − (dxz + dyz)/2 − dz² is +0.01, with z along the axis of Vzz; Ru3's d orbitals hold 7.33 electrons, and dxy + dx²−y² − (dxz + dyz)/2 − dz² is −0.07, with z along the axis of Vzz. These counts move charge from anions to cations, so they compare only between sites with like neighbours, and to about 0.03 electron. A positive imbalance makes Vzz more positive, but uneven p orbitals, which aren't counted, often outweigh it."]}, "run_times": {"this_property": ["r²SCAN single point with electric field gradients, 2 runs (16 atoms, spin-polarised): 34 s (400 k-points) and 71 s (882 k-points) on 16 vCPUs (AMD EPYC).", "r²SCAN single point (16 atoms, 400 k-points, spin-polarised): 47 s on 16 vCPUs (AMD EPYC).", "Together these used 41 vCPU-minutes."]}}